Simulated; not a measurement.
{"formula": "Sc5In2Bi", "space_group": "I4/mcm", "property": "electric field gradients and quadrupole couplings", "method": {"name": "r²SCAN", "program": "dft", "known_error": "In our tests on 74 crystals, 83 quadrupole couplings of various elements lay typically 10% from the measured ones, and within 25% four times in five, though small ones can be far off."}, "notes": ["The gradients are for atoms at rest. Vzz is the tensor's principal value of largest size. A coupling is the size of eQVzz/h, for the isotope's tabulated quadrupole moment Q (Stone, IAEA, INDC(NDS)-0833, 2021, and for Bi arXiv:2503.19488). A site's number counts its element's sites in the structure's order. The gradients are calculated with harder PAW data than usual, which can change the gradients at elements other than Bi by about a tenth.", "Spin–orbit coupling is left out, which can move the gradients at and beside In and Bi. In our tests it moved some heavy elements' by next to nothing, and Bi's in Bi₂Se₃ by over half."], "caution": "Some of these results are doubtful; see the notes after them.", "values": {"sites": {"Sc1": {"Vzz_1e21_V_per_m2": 4.56, "asymmetry": 0.0, "isotope": "45Sc", "quadrupole_coupling_size_MHz": 24.3, "highest_NQR_line_MHz": 5.2}, "Sc2": {"Vzz_1e21_V_per_m2": -2.61, "asymmetry": 0.61, "isotope": "45Sc", "quadrupole_coupling_size_MHz": 13.9, "highest_NQR_line_MHz": 2.85}, "In": {"Vzz_1e21_V_per_m2": -8.55, "asymmetry": 0.64, "isotope": "115In", "quadrupole_coupling_size_MHz": 160, "highest_NQR_line_MHz": 25.7}, "Bi": {"Vzz_1e21_V_per_m2": -26.1, "asymmetry": 0.0, "Vzz_axis": "along c (towards a neighbouring Sc)", "isotope": "209Bi", "quadrupole_coupling_size_MHz": 266, "highest_NQR_line_MHz": 44.4}}}, "structure": {"cell": {"a": 7.917, "c": 12.168}, "sites": [["Sc", "4c", 0, 0, 0], ["Sc", "16l", 0.1506, 0.6506, 0.1513], ["In", "8h", 0.3518, 0.8518, 0], ["Bi", "4a", 0, 0, 0.25]], "relaxed_in": "r²SCAN", "starting_structure": "a calculated one from the Alexandria database"}, "ground_state": {"method": "r²SCAN", "program": "dft", "energy_above_hull_meV_per_atom": 61, "magnetic_order": "none"}, "notes_on_the_results": {"notes": ["By Löwdin's projections, Bi's p orbital along the axis of Vzz holds 1.37 electrons, and the two across it 1.31 each on average. These counts move charge from anions to cations, so they compare only between sites with like neighbours, and to about 0.03 electron. In our tests an imbalance of under 0.2 electron followed the gradient poorly.", "At Sc1, Sc2 and In, a coarser mesh of k-points may change the gradient by up to a quarter, or by 0.04 × 10²¹ V/m² where it is small.", "The remaining notes are on the crystal's structure and ground state.", "Started from a learned potential's guess instead, DFT relaxes the crystal into another form, with space group I4/mcm and 23.95 Å³ per atom, which is 6 meV per atom lower, and which the energy above the hull doesn't count."]}, "run_times": {"this_property": ["r²SCAN single point with electric field gradients (16 atoms, 8×8×8 k-mesh, 800 eV cutoff): 31 s on 16 vCPUs (AMD EPYC).", "r²SCAN single point with electric field gradients (16 atoms, 245 k-points, 800 eV cutoff): 53 s on 4 vCPUs (Intel Xeon).", "r²SCAN single point (16 atoms, 245 k-points): 29 s on 4 vCPUs (Intel Xeon).", "Together these used 14 vCPU-minutes."]}}